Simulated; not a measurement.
{"formula": "VSi2", "space_group": "P6_422", "property": "dilute substitutional solute", "of": {"solute": "As"}, "method": {"name": "r²SCAN supercell, relaxed in a fixed cell and corrected for its strain", "program": "dft", "known_error": "In pure non-magnetic metals, plain r²SCAN missed 22 measured heats of solution by 0.13 eV on average and up to 0.5, 32 changes of volume by 0.6 Å³ and up to 3.8, with transition metals' the worst, and 18 bindings with a vacancy by 0.07 eV and up to 0.2, and all three heats at saturation were 0.3 to 0.7 eV too high; no compound was checked; no magnet was checked in this functional."}, "notes": ["One atom of As took the place of one of Si or V in a ferromagnetic supercell of 72 atoms that repeats every 10.1 Å, and the atoms were relaxed in the fixed cell. Each of two unlike sites was calculated.", "No site between the atoms was calculated. Each relaxation kept its starting symmetry, so a lower form with less would have been missed. Zero-point motion and the entropy of vibrations are left out."], "caution": "The crystal's structure or ground state is in some doubt; see the notes after the results.", "structure": {"cell": {"a": 4.53, "c": 6.325}, "sites": [["V", "3c", 0.5, 0, 0], ["Si", "6i", 0.1626, 0.3252, 0]], "relaxed_in": "r²SCAN", "starting_structure": "a measured one from the Crystallography Open Database"}, "values": {"replaces": "Si", "heat_of_solution_from_its_element_eV": 0.36, "chemical_potential_of_the_replaced_atom_for_that_heat_from_its_element_eV": -0.29, "heat_of_solution_at_saturation_eV": 0.68, "change_of_volume_Å3_per_solute_atom": 2.7}, "ground_state": {"method": "r²SCAN", "program": "dft", "energy_above_hull_meV_per_atom": 0, "magnetic_order": "ferromagnetic", "kind_of_order_is_decided_in_this_method": false}, "notes_on_the_results": {"notes": ["Its heat of solution on Si is 0.36 eV, counted from black As (space group Cmce, not its usual form). That is for the growth of the host that favours the solute most, with a chemical potential, counted from the element at 0 K, of −0.29 eV for Si, in equilibrium with solid V₆Si₅ from the Materials Project. It would be 4.30 eV on V, in the growth that favours each. So those differences aren't site preferences. In a growth in which the host is poorest in Si, the As prefers the site of Si to that of V by 4.53 eV. In a growth in which the host is poorest in V, the As prefers the site of Si to that of V by 3.65 eV. At saturation the heat on Si is 0.68 eV, with chemical potentials, counted from the elements at 0 K, of −0.14 eV for As and −0.11 eV for Si, in equilibrium with solid SiAs (structure by analogy) and solid VAs from the Materials Project. That heat depends on how stable solid SiAs really is, for which only a predicted structure was used. The higher that is, the less dissolves.", "Relaxing moves the nearest atoms: 5 Si by 0.07 Å outwards on average; 5 V by 0.01 Å inwards on average. By the cell's stress and the host's bulk modulus, each atom of As would swell the crystal by 2.7 Å³, or 22% of a mean atom's volume. No moment was put on the solute.", "The remaining notes are on the crystal's structure and ground state.", "The magnetic order is undecided, since the lowest states are too close to rank with confidence. DFT often gives a metal weak moments that the real one lacks, so this one's may not be real."]}, "run_times": {"this_property": ["Choice of a supercell: 2 s on 16 vCPUs (AMD EPYC).", "r²SCAN single point, 8 runs: from 62 s (9 atoms, 1,536 k-points, spin-polarised) to 3.9 min (72 atoms, 192 k-points) on 16 vCPUs (AMD EPYC), summing to 18 min.", "r²SCAN relaxation in a fixed cell, 8 runs (72 atoms, 3×3×3 k-mesh, spin-polarised): from 3.2 min (6 steps) to 5.6 min (5 steps) on 16 vCPUs (AMD EPYC), summing to 33 min.", "Together these used 14 vCPU-hours.", "Its runs, timed or not, include those on the perfect crystal, but not any shared ones behind its elements' energies and its competing phases."]}}